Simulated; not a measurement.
{"formula": "Cs2ZrSe3", "space_group": "Cmcm", "property": "electric field gradients and quadrupole couplings", "method": {"name": "r²SCAN+rVV10", "program": "dft", "known_error": "In our tests on 74 crystals, 83 quadrupole couplings of various elements lay typically 10% from the measured ones, and within 25% four times in five, though small ones can be far off."}, "notes": ["The gradients are for atoms at rest. Vzz is the tensor's principal value of largest size. A coupling is the size of eQVzz/h, for the isotope's tabulated quadrupole moment Q (Stone, IAEA, INDC(NDS)-0833, 2021). A site's number counts its element's sites in the structure's order.", "The remaining notes are on the crystal's structure and ground state.", "The gap in r²SCAN+rVV10 is typically 20 to 30% too narrow, by our tests."], "caution": "Some of these results are doubtful; see the notes after them.", "values": {"sites": {"Cs": {"Vzz_1e21_V_per_m2": -5.4, "asymmetry": 0.94, "Vzz_axis": "at 59° to its shortest bond (to Se)", "isotope": "133Cs", "quadrupole_coupling_size_MHz": 0.448, "highest_NQR_line_MHz": 0.087}, "Zr": {"Vzz_1e21_V_per_m2": 3.5, "asymmetry": 0.83, "isotope": "91Zr", "quadrupole_coupling_size_MHz": 14.9, "highest_NQR_line_MHz": 4.04}, "Se1": {"Vzz_1e21_V_per_m2": -3.79, "asymmetry": 0.23}, "Se2": {"Vzz_1e21_V_per_m2": -2.02, "asymmetry": 0.25}}}, "structure": {"cell": {"a": 13.004, "b": 9.535, "c": 7.125}, "sites": [["Cs", "8g", 0.1539, 0.1642, 0.25], ["Zr", "4c", 0, 0.5821, 0.25], ["Se", "4c", 0, 0.8426, 0.25], ["Se", "8e", 0.3612, 0, 0]], "relaxed_in": "r²SCAN+rVV10", "starting_structure": "a calculated one from the Materials Project"}, "ground_state": {"method": "r²SCAN+rVV10", "program": "dft", "energy_above_hull_meV_per_atom": 0, "magnetic_order": "none"}, "notes_on_the_results": {"notes": ["Where the asymmetry is near 1, Vzz's sign and axis say little."]}, "run_times": {"this_property": ["r²SCAN+rVV10 single point with electric field gradients (12 atoms, 90 k-points): 35 s on 4 vCPUs (AMD EPYC)."]}}